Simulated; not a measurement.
{"formula": "Sc4InC2As", "space_group": "P-6m2", "property": "relaxed structure and formation energy", "method": {"name": "r²SCAN", "program": "dft", "known_error": "On alloys and other crystals with few anions or none in our tests, it missed measured formation enthalpies by 0.05 eV per atom and volumes by 1.5% on average. Its competing phases and elements may have used any of our builds. Put on one zero, their energies agreed within 0.13 meV per atom in nine of ten, but about one magnetic run in fifty ended in another state."}, "notes": ["A learned potential took the relaxation's first steps, and DFT finished it. No distortion of lower symmetry was looked for, except any that an order of spins or orbitals brings, so the crystal may be unstable against one.", "The hull is built from a list of measured and predicted phases of these elements, in the same method. Most of those were relaxed by a learned potential and then loosely by DFT, which in a few left the potential's cell as it was.", "In our tests the cohesive energies of 22 transition metals missed by 0.4 eV per atom on average, and a compound carries its elements' errors in proportion.", "The states at the Fermi level are averaged over about 0.1 eV.", "A label such as Sc1 counts that element's sites, in the structure's order.", "Our list of phases has no other structure of this formula, so none was compared."], "values": {"formation_energy_eV_per_atom": -0.829, "energy_above_hull_meV_per_atom": 76, "cohesive_energy_eV_per_atom": 5.41, "band_gap_eV": 0.0, "states_at_fermi_level_per_eV_per_atom": 0.33, "unenhanced_sommerfeld_coefficient_mJ_per_K2_per_mol_of_atoms": 0.79, "density_g_per_cm3": 4.68, "volume_Å3_per_atom": 17.45, "magnetic_order": "none", "dimensions_of_bonding": 3, "is_polar": false, "nearest_neighbours_Å": {"Sc–C": 2.29, "Sc–As": 2.83, "Sc–In": 3.26}, "neighbours": {"Sc1": "3 C at 2.30 Å, 3 As at 2.83 Å and 9 Sc (3 at 3.13 and 6 at 3.37 Å) [ScC₃As₃ octahedron, angles 73 to 96°]", "Sc2": "3 C at 2.29 Å, 9 Sc (3 at 3.13 and 6 at 3.37 Å) and 3 In at 3.26 Å", "In": "6 Sc at 3.26 Å and 6 In at 3.37 Å [anticuboctahedron]", "C": "6 Sc (3 at 2.29 and 3 at 2.30 Å)", "As": "6 Sc at 2.83 Å"}, "lowest_mixture_of_other_formulas": [{"formula": "Sc3InC", "space_group": "Pm-3m", "share_of_atoms": 0.625, "formation_energy_eV_per_atom": -0.812, "structure_is_from": "the Materials Project"}, {"formula": "ScAs", "space_group": "Fm-3m", "share_of_atoms": 0.25, "formation_energy_eV_per_atom": -1.593, "structure_is_from": "the Materials Project"}, {"formula": "C", "share_of_atoms": 0.125}], "energy_above_that_mixture_meV_per_atom": 76}, "structure": {"cell": {"a": 3.366, "c": 14.232}, "sites": [["Sc", "2g", 0, 0, 0.3557], ["Sc", "2h", "1/3", "2/3", 0.1836], ["In", "1a", 0, 0, 0], ["C", "2i", "2/3", "1/3", 0.2687], ["As", "1d", "1/3", "2/3", 0.5]], "relaxed_in": "r²SCAN", "before_relaxation": {"source": "a calculated one from the Open Quantum Materials Database", "space_group": "P-6m2", "cell": {"a": 3.364, "c": 14.305}, "sites": [["Sc", "2g", 0, 0, 0.3546], ["Sc", "2h", "1/3", "2/3", 0.183], ["In", "1a", 0, 0, 0], ["C", "2i", "2/3", "1/3", 0.2675], ["As", "1d", "1/3", "2/3", 0.5]]}}, "notes_on_the_results": {"notes": ["Through its 3 C and 3 As, Sc1 shares a face with 1 Sc, edges with 9 Sc, and corners with 9 Sc (Sc–C/As–Sc 140 to 179°). Through its 3 C, Sc2 shares edges with 3 Sc, and corners with 9 Sc (Sc–C–Sc 95 to 179°). That count leaves out In.", "The formation energy is relative to hcp Sc (ferromagnetic in r²SCAN, unlike the real metal; the moments lower that metal by about 40 meV per Sc atom), tetragonal In, graphite and black As (not its usual form).", "No lower state came from starting with parallel or opposed spins. The first, coarse run had moments, which died in the relaxation."]}, "run_times": {"relaxation_and_ground_state": ["The learned potential PET-MAD, first guess at the structure, which DFT may not use (8 atoms): 12 s on 4 vCPUs (AMD EPYC).", "r²SCAN single point, 9 runs (8 atoms): from 10 s (363 k-points, light settings) to 23 s (900 k-points) on 4 vCPUs (AMD EPYC), summing to 2.3 min.", "r²SCAN single point, 3 runs (16 atoms, spin-polarised, light settings): from 13 s (242 k-points) to 26 s (288 k-points) on 16 vCPUs (AMD EPYC), summing to 53 s.", "r²SCAN relaxation, 3 runs (8 atoms, 5 steps): from 15 s to 17 s (both of those: 363 k-points, spin-polarised) on 16 vCPUs (AMD EPYC), summing to 47 s.", "r²SCAN single point with band energies (8 atoms, 432 k-points, bands at 148 k-points): 19 s on 4 vCPUs (AMD EPYC).", "Together these used 38 vCPU-minutes."]}}